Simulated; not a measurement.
{"material": "AlN with Sc on 50% of the cation sites, as a (0001) film at +2% biaxial strain", "series": ["AlN with n Sc on cation sites, in a cell of 48 formula units, as a film at +2% strain: the number n changes", "AlN with 24 Sc on cation sites, in a cell of 48 formula units, as a film: the strain changes"], "method": "Plane-wave PAW DFT in our DFT code, with static nuclei, in a neutral periodic cell of 48 formula units, Al24Sc24N48. Structures were searched with the learned potential PET-MAD, which also proposed the steps, and relaxed on r²SCAN+rVV10's forces at the k-point (¼, ¼, ¼). Values in r²SCAN, PBEsol and LDA are each relaxed again in that functional, on its own lattice, and HSE06's are single points on the r²SCAN+rVV10 structures. Energies, gaps and charges are taken on four k-points that include Γ, after a search for lower electronic states, which also tries spin in the main method, and in the others if the gap is narrow. A gap is between the last filled and the first empty level there, a defect's included. The smooth cutoff is centred at 570 eV, or 510 eV in HSE06. The film is a bulk cell with no surfaces, whose plane is held at this strain from the same composition's stress-free wurtzite phase (positive is tensile). Its height is free. The cations are in one fixed quasi-random arrangement. Coordinations are Hoppe's effective ones, with their weighted bond lengths. The layered structure is the wurtzite's own cell, relaxed with each column's mean buckling held at zero, so it needn't be a minimum. Two cells' levels are lined up by the mean electrostatic potential at their N atoms. There is no vibrational, surface or interface energy.", "known_errors": ["The checks against measurements give mean differences, for r²SCAN+rVV10 unless another method is named. Our marks were set beforehand. A value's is in brackets, and changes between compositions or stresses have to be within 50% of their size, with 80% going the right way.", "The lattice constant a, against AlScN and GaScN films: 0.8% off on 13 values (mark 1%); the changes are 31% off; 9 of 9 go the right way. This met our marks.", "The ratio c/a, against AlScN, AlBN, GaScN and ZnMgO films: 0.9% off on 20 values (mark 1.5%); the changes are 33% off; 12 of 12 go the right way. This met our marks.", "The HSE06 gap, against AlScN, AlBN, AlYN and ZnMgO films: 12% off on 13 values (mark 10%); the changes are 39% off; 7 of 8 go the right way. This missed our marks.", "The dopant's share past which rock salt is lower than wurtzite, against where it first appears in films: 33% off on 4 values (mark 25%). This missed our marks. It's 49% against 35 to 40% in AlScN, 37% against 58% in ZnMgO, and 19% against 30% in AlCrN.", "Other dopants weren't checked, nor the effects of vacancies or strain.", "VASP's r²SCAN+rVV10 differs by 1% on 7 energies (of 339 meV per formula unit on average).", "In undoped crystals, on 33 energies (of 350 meV per formula unit on average), the differences from the RPA are 3% for r²SCAN+rVV10, 5% for r²SCAN, 9% for PBEsol, 6% for LDA and 4% for HSE06.", "A doped cell's stress-free phases are searched twice, the second time harder. So a lower form may remain.", "Another quasi-random arrangement of the dopants changed 36 energies between phases by 5% on average, and 27 meV per formula unit at most."], "doubts": ["Some of these results are doubtful; see the notes after them."], "energy_over_the_wurtzite_phase_meV_per_formula_unit": {"layered hexagonal (held flat)": {"r²SCAN+rVV10": 14.6, "r²SCAN": 28.8, "HSE06": 15.0, "methods_agree_on_the_sign": "yes among these, but the wurtzite phase isn't kept in PBEsol and LDA"}}, "lowest_of_these": {"r²SCAN+rVV10": "wurtzite", "r²SCAN": "wurtzite", "HSE06": "wurtzite"}, "changes": {"from": "AlN with Sc on 50% of the cation sites, as a (0001) film at 0% biaxial strain", "the layered hexagonal (held flat) phase's energy over the wurtzite phase's, in meV per formula unit": {"r²SCAN+rVV10": -62.3, "r²SCAN": -71.8, "HSE06": -62.1, "methods_agree_on_the_sign": "yes among these, but the wurtzite phase isn't kept in PBEsol and LDA", "note": "The other case's record lists a doubt on this."}, "the wurtzite phase's gap, in eV": {"r²SCAN+rVV10": -0.88, "r²SCAN": -0.91, "HSE06": -0.9, "methods_agree_on_the_sign": "yes among these, but the wurtzite phase isn't kept in PBEsol and LDA", "note": "The other case's record lists a doubt on this."}, "the wurtzite phase's last filled and first empty levels, in eV": {"HSE06": [0.55, -0.35]}}, "phases": {"wurtzite": {"search": "PET-MAD relaxed 17 starts, of which 17 kept this phase, and r²SCAN+rVV10 refined 1.", "r²SCAN+rVV10": {"a_A": 3.452, "c_A": 4.591, "c_over_a": 1.33, "mean_u": 0.4478, "least_and_most_buckling_of_a_column_A": [0.05, 0.38], "volume_per_cation_site_A3": 23.69, "by_element": {"Al": {"coordination": 4.0, "bond_A": 1.932, "bader_charge_e": 2.5}, "Sc": {"coordination": 4.5, "bond_A": 2.127, "bader_charge_e": 1.89}, "N": {"coordination": 4.0, "bond_A": 2.01, "bader_charge_e": -2.19}}, "mean_stress_in_the_plane_GPa": 2.3}, "r²SCAN": {"a_A": 3.444, "c_A": 4.665}, "gap_eV": {"r²SCAN+rVV10": 1.9, "r²SCAN": 2.13, "HSE06": 2.7}}, "layered hexagonal (held flat)": {"r²SCAN+rVV10": {"a_A": 3.452, "c_A": 4.387, "c_over_a": 1.271, "mean_u": 0.5, "least_and_most_buckling_of_a_column_A": [0.0, 0.0], "volume_per_cation_site_A3": 22.64, "by_element": {"Al": {"coordination": 4.3, "bond_A": 1.963, "bader_charge_e": 2.51}, "Sc": {"coordination": 4.8, "bond_A": 2.111, "bader_charge_e": 1.87}, "N": {"coordination": 4.4, "bond_A": 2.029, "bader_charge_e": -2.19}}, "mean_stress_in_the_plane_GPa": -5.3}, "r²SCAN": {"a_A": 3.444, "c_A": 4.41}, "gap_eV": {"r²SCAN+rVV10": 1.35, "r²SCAN": 1.35, "HSE06": 2.11}, "last_filled_and_first_empty_levels'_shifts_from_the_wurtzite_phase_eV": {"HSE06": [0.39, -0.19]}}}, "r²SCAN+rVV10_structure_of_the_wurtzite_phase": {"cell_A": [[10.357, 0.0, 0.0], [0.0, 11.959, 0.0], [0.0, 0.0, 9.182]], "fractional_positions": {"Al": "0.9949 0.0050 0.0066; 0.1648 0.2427 0.0064; 0.9969 0.0121 0.5050; 0.1508 0.2541 0.5082; 0.9945 0.1743 0.7616; 0.1544 0.4094 0.7599; 0.9926 0.6640 0.2664; 0.9902 0.4914 0.5140; 0.9939 0.6589 0.7441; 0.3386 0.1764 0.2671; 0.5019 0.4119 0.2678; 0.5129 0.2503 0.5081; 0.5127 0.9217 0.2646; 0.5085 0.9214 0.7476; 0.8329 0.2509 0.0013; 0.6736 0.0064 0.5101; 0.8341 0.2500 0.5147; 0.6742 0.1679 0.7569; 0.8293 0.4131 0.7556; 0.6642 0.4931 0.0065; 0.8337 0.9112 0.2696; 0.6785 0.4984 0.5087; 0.8314 0.7391 0.5083; 0.6763 0.6599 0.7606", "Sc": "0.9972 0.1652 0.2431; 0.1584 0.4113 0.2392; 0.9907 0.4973 0.9873; 0.1566 0.7528 0.9920; 0.1611 0.9237 0.2431; 0.1534 0.7504 0.4922; 0.1628 0.9263 0.7407; 0.3394 0.0087 0.9959; 0.5016 0.2540 0.9919; 0.3416 0.0065 0.4895; 0.3298 0.1754 0.7337; 0.5097 0.4191 0.7341; 0.3335 0.4913 0.9896; 0.5043 0.7521 0.9873; 0.3331 0.6662 0.2434; 0.3244 0.4885 0.4918; 0.5132 0.7508 0.4971; 0.3292 0.6654 0.7378; 0.6783 0.9986 0.9919; 0.6671 0.1636 0.2466; 0.8277 0.4165 0.2483; 0.8404 0.7521 0.9929; 0.6714 0.6633 0.2397; 0.8395 0.9175 0.7313", "N": "0.9814 0.9947 0.2195; 0.1783 0.2372 0.2161; 0.9928 0.1711 0.4711; 0.1430 0.4101 0.4699; 0.9992 0.0222 0.7124; 0.1451 0.2564 0.7154; 0.9978 0.1681 0.9740; 0.1587 0.3996 0.9762; 0.9923 0.5125 0.2153; 0.1507 0.7467 0.2386; 0.9843 0.6517 0.4796; 0.1554 0.9293 0.4798; 0.9948 0.4932 0.7272; 0.1505 0.7488 0.7273; 0.9989 0.6632 0.9520; 0.1575 0.9308 0.9853; 0.3545 0.0125 0.2395; 0.4929 0.2559 0.2298; 0.3330 0.1879 0.4817; 0.5177 0.4118 0.4820; 0.3461 0.9982 0.7245; 0.5178 0.2454 0.7220; 0.3237 0.1775 0.9602; 0.5103 0.4224 0.9604; 0.3414 0.4890 0.2392; 0.5019 0.7636 0.2334; 0.3324 0.6654 0.4877; 0.5207 0.9252 0.4773; 0.3153 0.4882 0.7310; 0.5182 0.7512 0.7330; 0.3300 0.6658 0.9828; 0.5058 0.9202 0.9574; 0.6754 0.9867 0.2264; 0.8319 0.2509 0.2089; 0.6741 0.1672 0.4785; 0.8324 0.4103 0.4805; 0.6649 0.0089 0.7224; 0.8330 0.2514 0.7246; 0.6787 0.1707 0.9715; 0.8173 0.4080 0.9680; 0.6506 0.4905 0.2163; 0.8461 0.7551 0.2288; 0.6800 0.6556 0.4694; 0.8363 0.9156 0.4819; 0.6841 0.5057 0.7158; 0.8327 0.7369 0.7200; 0.6730 0.6516 0.9766; 0.8512 0.9211 0.9567"}}, "notes_on_the_results": {"doubts": ["In PBEsol the stress-free wurtzite phase wasn't kept, so it has no film.", "In LDA the stress-free wurtzite phase wasn't kept, so it has no film."]}, "run_times": ["one phase's search with PET-MAD, and its r²SCAN+rVV10 relaxations in our DFT code (96 atoms): 191 s on 4 vCPUs (AMD EPYC).", "one phase's search with PET-MAD, and its r²SCAN+rVV10 relaxations in our DFT code (96 atoms): 192 s on 8 vCPUs (AMD EPYC).", "one phase's r²SCAN+rVV10 relaxations in our DFT code as a clamped film, with starts and steps from PET-MAD (96 atoms): 282 s on 4 vCPUs (Intel Xeon).", "one route's r²SCAN+rVV10 relaxations and elastic bands in our DFT code, with starts and steps from PET-MAD (96 atoms): 651 s on 8 vCPUs (AMD EPYC).", "r²SCAN+rVV10 single points in our DFT code, with a search for lower electronic states and Bader charges (96 atoms): 270 s on 16 vCPUs (AMD EPYC).", "the phases, bands and saddle relaxed again in r²SCAN, in our DFT code, with steps from PET-MAD (96 atoms): 915 s on 8 vCPUs (AMD EPYC).", "r²SCAN single points in our DFT code, with a search for lower electronic states (96 atoms): 144 s on 16 vCPUs (AMD EPYC).", "the phases, bands and saddle relaxed again in PBEsol, in our DFT code, with steps from PET-MAD (96 atoms): 102 s on 8 vCPUs (AMD EPYC).", "the phases, bands and saddle relaxed again in LDA, in our DFT code, with steps from PET-MAD (96 atoms): 109 s on 8 vCPUs (AMD EPYC).", "HSE06 single points in our DFT code, with a search for lower electronic states (96 atoms): 74 s on one H200."]}